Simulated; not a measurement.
{"series": "Capture at the levels of Bi_Si–Cl_i in silicon", "what_changes": "the charge", "about": "These values are gathered from the members' own records, and the series may have further members that aren't given here. A pair of members is compared in the methods that have both. The methods disagree on it if two put it in opposite orders, each by more than any stated margin, and it's otherwise too close to tell if one is within that margin. Signs are counted likewise. A percentage is null where the mean size is within the margin. Agreement between methods doesn't show that they're right.", "quantities": [{"quantity": "the level above the valence band, in eV", "methods_and_checks": ["DFT, in supercells of 120 to 224 sites, with the screened hybrid HSE06, r²SCAN with 1/ε∞ of exact exchange (DD-r²SCAN), the middle-range hybrid HISS and plain r²SCAN. Each has its own band edges and its own curves, along the line between the two charges' minima. A small v is a vacancy. HSE06's levels passed their lab check, missing 55 measured ones, mostly in Si, Ge and GaN, by 0.13 eV on average (10% of the gap), while HISS's and r²SCAN's failed it. HSE06's differences within a host missed by 0.14 eV, nearly their own mean size, its only three in oxides were about 0.4 eV too shallow, and no gate oxide or silicon nitride was checked."], "members": [{"member": "(+2/+1)", "note": "+1 is never the stable charge. Its own record has further notes.", "HSE06": 0.69, "DD-r²SCAN": 0.63, "HISS": 0.94, "r²SCAN": 0.4}, {"member": "(+1/0)", "note": "+1 is never the stable charge. Its own record has further notes. In Bi_Si–Cl_i(+1), Bi has left its site. In Bi_Si–Cl_i(0), Bi has left its site.", "HSE06": 0.46, "DD-r²SCAN": 0.45, "HISS": 0.66, "r²SCAN": 0.23}], "agreement": {"margin": 0.03, "all methods": {"on_each_member's_sign": {"disagree": 0}, "on_each_pair's_order": {"disagree": 0}}, "DD-r²SCAN against HSE06": {"on_each_member's_sign": {"disagree": 0}, "on_each_pair's_order": {"disagree": 0}, "mean_difference": -0.035, "mean_absolute_difference_as_percent_of_the_mean_size": 6.1, "mean_absolute_difference_in_changes_between_members_as_percent_of_their_mean_size": 21.7}, "HISS against HSE06": {"on_each_member's_sign": {"disagree": 0}, "on_each_pair's_order": {"disagree": 0}, "mean_difference": 0.225, "mean_absolute_difference_as_percent_of_the_mean_size": 39.1, "mean_absolute_difference_in_changes_between_members_as_percent_of_their_mean_size": 21.7}, "r²SCAN against HSE06": {"on_each_member's_sign": {"disagree": 0}, "on_each_pair's_order": {"disagree": 0}, "mean_difference": -0.26, "mean_absolute_difference_as_percent_of_the_mean_size": 45.2, "mean_absolute_difference_in_changes_between_members_as_percent_of_their_mean_size": 26.1}}}, {"quantity": "the mean of the two charges' relaxation energies, in eV", "methods_and_checks": ["DFT, in supercells of 120 to 224 sites, with the screened hybrid HSE06, r²SCAN with 1/ε∞ of exact exchange (DD-r²SCAN), the middle-range hybrid HISS and plain r²SCAN. Each has its own band edges and its own curves, along the line between the two charges' minima. A small v is a vacancy. These missed their lab check: 20 in HSE06, mostly in GaN, were too large by 0.17 eV on average (53% of their mean), as an offset and not a factor, though changes within a host were good to 28%."], "members": [{"member": "(+2/+1)", "note": "+1 is never the stable charge. Its own record has further notes. HSE06's, DD-r²SCAN's, HISS's and r²SCAN's rest on an extended curve.", "HSE06": 0.2, "DD-r²SCAN": 0.2, "HISS": 0.26, "r²SCAN": 0.13}, {"member": "(+1/0)", "note": "+1 is never the stable charge. Its own record has further notes. In Bi_Si–Cl_i(+1), Bi has left its site. In Bi_Si–Cl_i(0), Bi has left its site.", "HSE06": 0.13, "DD-r²SCAN": 0.13, "HISS": 0.16}]}, {"quantity": "the classical barrier to capturing a hole, in eV, where the level is in the gap and the curves give one under 2.5", "methods_and_checks": ["DFT, in supercells of 120 to 224 sites, with the screened hybrid HSE06, r²SCAN with 1/ε∞ of exact exchange (DD-r²SCAN), the middle-range hybrid HISS and plain r²SCAN. Each has its own band edges and its own curves, along the line between the two charges' minima. A small v is a vacancy. These missed their lab check: half of 16 in HSE06 were 0.12 to 2.3 eV where the measured activation energy is under 0.09, so a high one doesn't show that the real capture is slow."], "members": [{"member": "(+2/+1)", "note": "+1 is never the stable charge. Its own record has further notes. HSE06's, DD-r²SCAN's and HISS's rest on an extended curve.", "DD-r²SCAN": 0.09, "r²SCAN": 0.04}, {"member": "(+1/0)", "note": "+1 is never the stable charge. Its own record has further notes. In Bi_Si–Cl_i(+1), Bi has left its site. In Bi_Si–Cl_i(0), Bi has left its site. HSE06's is 0.7 to 1.6, by where the extension begins.", "r²SCAN": 0.08}]}]}